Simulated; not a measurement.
{"formula": "Pb3(B3O7)(NO3)", "space_group": "Pnma", "property": "relaxed structure and ground state", "method": {"name": "r²SCAN+D4", "program": "dft", "in_general": "The crystal is relaxed with density functional theory in a plane-wave PAW code, using r²SCAN+D4, with spin. That is r²SCAN, a meta-GGA functional, with the D4 correction for dispersion forces. DFT starts from a learned potential's guess (PET-MAD or PET-OMat) where that lies near the starting structure, and from the starting structure too where the guess goes far. A few collinear magnetic orders are tried wherever a moment survives, and the relaxation keeps the starting symmetry unless such an order lowers it. All this is at 0 K, for perfectly ordered crystals, without zero-point energy, spin–orbit coupling or a Hubbard U. D4 adds an attraction between pairs of atoms, whose strength goes by their elements, their numbers of neighbours and their estimated charges, and a term for triples. For many elements the pairs' strength can change abruptly with the number of neighbours, which put steps of up to 40 meV per atom in the energies of their measured crystals as we scaled the cells. Such steps turned up with Be, Na, Mg, K, Ca, Cr, Mn, Fe, Co, Ni, Rb, Sr, Tc, Ru, Pd, In, Sn, Cs, Ba, Eu, Re, Os, Tl and Pb, though seldom with some of them. Smaller ones, of up to about 7 meV per atom, also turned up with some of the other elements, most often Mo and W.", "caveats": ["Spin–orbit coupling, which is left out, may narrow this gap. In our tests on 186 insulators with lead, pooled over methods from PBE and r²SCAN to hybrids and G₀W₀, it took 0.3 eV off the gap in the median, and up to 1.4."]}, "notes": ["The dispersion term of r²SCAN+D4 can change abruptly with an atom's number of neighbours. As we scaled measured crystals' cells, this put steps of up to 13 meV per atom in the energies of some with Pb. We didn't check this crystal or its elements' references for such a step. One could make its cell and energy wrong."], "values": {"volume_Å3_per_atom": 13.41, "density_g_per_cm3": 6.03, "formation_energy_eV_per_atom": -1.768, "band_gap_eV": 3.5, "least_direct_gap_eV": 3.53, "magnetic_order": "none"}, "structure": {"cell": {"a": 10.317, "b": 7.951, "c": 11.115}, "sites": [["Pb", "4c", 0.2246, 0.25, 0.0353], ["Pb", "8d", 0.0809, 0.5192, 0.7682], ["B", "4c", 0.1577, 0.25, 0.3027], ["B", "8d", 0.1225, 0.0977, 0.4956], ["N", "4c", 0.3842, 0.25, 0.5877], ["O", "4c", 0.05, 0.25, 0.2161], ["O", "4c", 0.1032, 0.25, 0.5548], ["O", "4c", 0.2801, 0.25, 0.2359], ["O", "4c", 0.3669, 0.25, 0.6989], ["O", "8d", 0.1047, 0.6132, 0.0318], ["O", "8d", 0.1202, 0.5457, 0.5619], ["O", "8d", 0.1515, 0.0951, 0.3757]], "relaxed_in": "r²SCAN+D4", "starting_structure": "a measured one from the Crystallography Open Database", "before_relaxation": {"space_group": "Pnma", "cell": {"a": 10.348, "b": 7.891, "c": 11.212}, "sites": [["Pb", "4c", 0.2237, 0.25, 0.0362], ["Pb", "8d", 0.0867, 0.5191, 0.7647], ["B", "4c", 0.1539, 0.25, 0.3043], ["B", "8d", 0.1232, 0.0974, 0.4963], ["N", "4c", 0.3838, 0.25, 0.5942], ["O", "4c", 0.0437, 0.25, 0.2223], ["O", "4c", 0.1002, 0.25, 0.5538], ["O", "4c", 0.2734, 0.25, 0.2332], ["O", "4c", 0.3616, 0.25, 0.7012], ["O", "8d", 0.1024, 0.6151, 0.0377], ["O", "8d", 0.1209, 0.5484, 0.561], ["O", "8d", 0.1527, 0.0952, 0.3767]]}}, "measured": ["Measured at an unlisted temperature: a = 10.348 Å, b = 7.891 Å and c = 11.212 Å (Song et al., Inorganic Chemistry, 2013; COD 4335616). The relaxed volume is 0.4% smaller. In the measured cell, the relaxed fractional coordinates put every atom within 0.10 Å of its measured place."], "notes_on_the_results": {"notes": ["Relaxed Pb₃(B₃O₇)(NO₃): space group Pnma, 68 atoms in the primitive cell, 13.41 Å³ per atom, 6.03 g/cm³", "Neighbours: Pb1 has 4 O (3 at 2.30 and 1 at 2.70 Å) [PbO₄, all to one side, with angles of 56, 73, 90 and 112°; 2 more O at 3.14 Å]. Pb2 has 4 O (3 at 2.29 to 2.36 and 1 at 2.94 Å) [PbO₄, all to one side, with angles of 53 to 105°; 4 more O at 3.03 to 3.12 Å]. B1 has 4 O (2 at 1.47 and 2 at 1.48 Å). B2 has 3 O (1 at 1.36, 1 at 1.37 and 1 at 1.39 Å). N has 3 O (1 at 1.25 and 2 at 1.26 Å). O1 has 1 B at 1.47 Å and 3 Pb (2 at 2.29 and 1 at 2.70 Å). O2 has 2 B at 1.39 Å (121° apart). O3 has 1 B at 1.47 Å and 3 Pb (1 at 2.30 and 2 at 2.36 Å). O4 and O5 have 1 N at 1.25 to 1.26 Å. O6 has 1 B at 1.36 Å and 2 Pb at 2.30 and 2.34 Å. O7 has 2 B at 1.37 and 1.48 Å (122° apart) and 1 Pb at 2.94 Å. The shortest Pb–B distance is 3.05 Å and Pb–Pb 3.67 Å.", "Formation energy: −1.768 eV per atom, from fcc Pb (space group Fm-3m), α-rhombohedral B (space group R-3m), N₂ molecules and O₂ molecules.", "Magnetism: no moments survive from a start with parallel spins.", "Band gap (r²SCAN+D4): 3.50 eV, indirect, from Γ to the zone-boundary point k = (0.5, 0, 0.5). The least direct gap is 3.53 eV, at Γ. Spin–orbit coupling, which is left out, may narrow this gap. In our tests on 186 insulators with lead, pooled over methods from PBE and r²SCAN to hybrids and G₀W₀, it took 0.3 eV off the gap in the median, and up to 1.4. Here k is in the reciprocal axes of the conventional cell."]}, "run_times": {"this_calculation": ["The learned potential PET-MAD, first guess at the structure, which DFT may not use (68 atoms): 22 s on 4 vCPUs (Intel Xeon).", "r²SCAN+D4 single point (68 atoms, 12 k-points, spin-polarised): 19 s on 16 vCPUs (AMD EPYC).", "r²SCAN+D4 relaxation, 2 runs (68 atoms): 48 s (54 k-points, 2 steps) and 64 s (12 k-points, 10 steps) on 16 vCPUs (AMD EPYC).", "r²SCAN+D4 single point with band energies, 2 runs (68 atoms, 12 k-points): 28 s (bands at 18 k-points) and 52 s (bands at 48 k-points) on 16 vCPUs (Intel Xeon).", "Together these used 58 vCPU-minutes."]}}